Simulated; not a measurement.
{"formula": "RbKSc2Br8", "space_group": "R-3", "property": "electric field gradients and quadrupole couplings", "method": {"name": "r²SCAN+rVV10", "program": "dft", "known_error": "In our tests on 74 crystals, 83 quadrupole couplings of various elements lay typically 10% from the measured ones, and within 25% four times in five, though small ones can be far off."}, "notes": ["The gradients are for atoms at rest. Vzz is the tensor's principal value of largest size. A coupling is the size of eQVzz/h, for the isotope's tabulated quadrupole moment Q (Stone, IAEA, INDC(NDS)-0833, 2021). A site's number counts its element's sites in the structure's order.", "The remaining notes are on the crystal's structure and ground state.", "The gap of a halide in r²SCAN+rVV10 is typically 25 to 35% too narrow, by our tests."], "structure": {"cell": {"a": 7.251, "c": 28.715}, "sites": [["Rb", "3a", 0, 0, 0], ["K", "3b", 0, 0, 0.5], ["Sc", "6c", 0, 0, 0.2552], ["Br", "6c", 0, 0, 0.3413], ["Br", "18f", 0.0175, 0.3867, 0.5623]], "relaxed_in": "r²SCAN+rVV10", "starting_structure": "a calculated one from the Alexandria database"}, "values": {"sites": {"Rb": {"Vzz_1e21_V_per_m2": -2.22, "asymmetry": 0.0, "isotope": "87Rb", "quadrupole_coupling_size_MHz": 7.18, "highest_NQR_line_MHz": 3.59}, "K": {"Vzz_1e21_V_per_m2": 0.179, "asymmetry": 0.0, "isotope": "39K", "quadrupole_coupling_size_MHz": 0.261, "highest_NQR_line_MHz": 0.13}, "Sc": {"Vzz_1e21_V_per_m2": 0.28, "asymmetry": 0.0, "isotope": "45Sc", "quadrupole_coupling_size_MHz": 1.51, "highest_NQR_line_MHz": 0.323}, "Br1": {"Vzz_1e21_V_per_m2": 6.78, "asymmetry": 0.0, "Vzz_axis": "along c (towards a neighbouring Sc)", "isotope": "79Br", "quadrupole_coupling_size_MHz": 50.6, "highest_NQR_line_MHz": 25.3}, "Br2": {"Vzz_1e21_V_per_m2": 8.35, "asymmetry": 0.68, "Vzz_axis": "towards a neighbouring Sc", "isotope": "79Br", "quadrupole_coupling_size_MHz": 62.3, "highest_NQR_line_MHz": 33.5}}}, "ground_state": {"method": "r²SCAN+rVV10", "program": "dft", "energy_above_hull_meV_per_atom": 114, "magnetic_order": "none"}, "notes_on_the_results": {"notes": ["By Löwdin's projections, Br1's p orbital along the axis of Vzz holds 1.74 electrons, and the two across it 1.86 each on average; Br2's p orbital along the axis of Vzz holds 1.76 electrons, and the two across it 1.88 each on average. These counts move charge from anions to cations, so they compare only between sites with like neighbours, and to about 0.03 electron. In our tests an imbalance of under 0.2 electron followed the gradient poorly."]}, "run_times": {"this_property": ["r²SCAN+rVV10 single point with electric field gradients (12 atoms, 81 k-points): 31 s on 4 vCPUs (Intel Xeon).", "r²SCAN+rVV10 single point (12 atoms, 81 k-points): 39 s on 4 vCPUs (Intel Xeon).", "Together these used 4.7 vCPU-minutes."]}}